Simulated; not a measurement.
{"formula": "Na2In2GeS6", "space_group": "Cc", "property": "relaxed structure and ground state", "method": {"name": "BEEF-vdW", "program": "VASP 6.6.1", "in_general": "The crystal is relaxed with density functional theory in VASP, a plane-wave PAW code, using BEEF-vdW, a nonlocal van der Waals functional that was trained on molecules, solids and surfaces, with spin. DFT starts from a learned potential's guess (PET-MAD or PET-OMat) where that lies near the starting structure, and from the starting structure too where the guess goes far. A few collinear magnetic orders are tried wherever a moment survives, and the relaxation keeps the starting symmetry unless such an order lowers it. All this is at 0 K, for perfectly ordered crystals, without zero-point energy, spin–orbit coupling or a Hubbard U. VASP gives the energies, forces and stresses, and our own optimiser moves the atoms and the cell, with the stress corrected for the finite cutoff."}, "structure": {"cell": {"a": 12.377, "b": 7.965, "c": 12.605, "beta": 108.71}, "sites": [["Na", "4a", 0, 0.0751, 0], ["Na", "4a", 0.2213, 0.291, 0.6753], ["In", "4a", 0.0426, 0.4157, 0.3169], ["In", "4a", 0.3619, 0.0571, 0.0135], ["Ge", "4a", 0.2963, 0.2194, 0.2571], ["S", "4a", 0.0242, 0.2781, 0.4877], ["S", "4a", 0.2226, 0.0009, 0.8189], ["S", "4a", 0.2227, 0.2365, 0.0714], ["S", "4a", 0.252, 0.4534, 0.3356], ["S", "4a", 0.4211, 0.2008, 0.6325], ["S", "4a", 0.4869, 0.224, 0.3078]], "relaxed_in": "BEEF-vdW", "starting_structure": "a measured one from the Crystallography Open Database", "before_relaxation": {"space_group": "Cc", "cell": {"a": 12.165, "b": 7.821, "c": 12.236, "beta": 108.66}, "sites": [["Na", "4a", 0, 0.0716, 0], ["Na", "4a", 0.2191, 0.316, 0.6571], ["In", "4a", 0.0347, 0.4207, 0.3075], ["In", "4a", 0.3517, 0.0651, 0.0025], ["Ge", "4a", 0.2895, 0.2224, 0.2519], ["S", "4a", 0.0154, 0.2778, 0.4767], ["S", "4a", 0.2127, 0.0024, 0.807], ["S", "4a", 0.2176, 0.2513, 0.0634], ["S", "4a", 0.2451, 0.4546, 0.3344], ["S", "4a", 0.4148, 0.1922, 0.6213], ["S", "4a", 0.4804, 0.2276, 0.3013]]}}, "values": {"volume_Å3_per_atom": 26.75, "density_g_per_cm3": 3.05, "formation_energy_eV_per_atom": -0.788, "band_gap_eV": 2.24, "least_direct_gap_eV": 2.24, "magnetic_order": "none"}, "measured": ["Measured at an unlisted temperature: a = 12.165 Å, b = 7.821 Å, c = 12.236 Å and β = 108.66° (Yohannan and Vidyasagar, Journal of Solid State Chemistry, 2016; COD 1561503). The relaxed volume is 6.7% larger. In the measured cell, the relaxed fractional coordinates put every atom within 0.25 Å of its measured place."], "notes_on_the_results": {"notes": ["Relaxed Na₂In₂GeS₆: space group Cc, 22 atoms in the primitive cell, 26.75 Å³ per atom, 3.05 g/cm³", "Neighbours: Na1 has 5 S at 2.82 to 3.11 Å [distorted NaS₅ trigonal bipyramid]. Na2 has 4 S at 2.79 to 2.93 Å [NaS₄, with angles of 95 to 121°]. In1 and In2 have 4 S at 2.49 to 2.54 Å [InS₄ tetrahedron, angles 94 to 116°]. Ge has 4 S (2 at 2.23, 1 at 2.24 and 1 at 2.26 Å) [GeS₄ tetrahedron, angles 104 to 115°]. S1 and S5 have 2 In at 2.49 to 2.51 Å (100 to 103° apart) and 2 Na at 2.79 to 2.84 Å. S2, S3 and S6 have 1 Ge at 2.23 to 2.24 Å, 1 In at 2.52 to 2.54 Å (Ge–S–In 101 to 104°) and 1 Na at 2.86 to 2.93 Å. S4 has 1 Ge at 2.26 Å, 1 In at 2.54 Å and 2 Na at 2.81 and 3.11 Å. The shortest In–Ge distance is 3.66 Å, Na–Ge 3.67 Å and In–In 3.84 Å.", "DFT ends in this structure both from the starting structure and from a learned potential's guess.", "Formation energy: −0.788 eV per atom, from bcc Na (space group Im-3m), tetragonal In (space group I4/mmm), Ge (space group Fd-3m) and orthorhombic S₈ (space group Fddd).", "Magnetism: no moments survive from a start with parallel spins.", "Band gap (BEEF-vdW): 2.24 eV, direct, at Γ."]}, "run_times": {"this_calculation": ["The learned potential PET-MAD, first guess at the structure, which DFT may not use (22 atoms): 15 s on 4 vCPUs (AMD EPYC).", "VASP, BEEF-vdW single point, 3 runs (22 atoms): from 2.5 min to 6.3 min (both of those: 15 k-points, spin-polarised, light settings) on 32 vCPUs, summing to 14 min.", "The learned potential PET-OMat, finite-difference Hessian to precondition DFT's relaxation, 2 runs (22 atoms): 9 to 11 s each on 4 vCPUs (AMD EPYC).", "VASP, BEEF-vdW relaxation, 2 runs (22 atoms): 4.0 min (15 k-points, 3 steps) and 4.9 min (9 k-points, 6 steps) on 32 vCPUs.", "VASP, BEEF-vdW single point with band energies (22 atoms, 18 k-points, bands at 55 k-points): 5.4 min on 32 vCPUs (Intel Xeon).", "Together these used 15 vCPU-hours."]}}